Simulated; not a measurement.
{"series": "Rh adatoms at steps of Rh", "what_changes": "the step", "about": "These values are gathered from the members' own records, and the series may have further members that aren't given here. A pair of members is compared in the methods that have both. The methods disagree on it if two put it in opposite orders, each by more than any stated margin, and it's otherwise too close to tell if one is within that margin. Signs are counted likewise. A percentage is null where the mean size is within the margin. Agreement between methods doesn't show that they're right.", "quantities": [{"quantity": "barrier for hopping along the step's foot, in eV", "methods_and_checks": ["Plane-wave PAW in the DFT code. Sites and paths were searched on a learned potential that was corrected to each member's first method, and were converged in every semilocal one, while any hybrid's values are single points. The steps lie only four to six rows apart, and wider terraces weren't tried. That, the slab's thinness and its k-mesh can each move a small value by a large part of itself. A barrier for hopping is the highest saddle on the lowest route that was found from the adatom's lowest site to a copy of it, less that site's energy. Against 5 measured barriers along steps, r²SCAN+rVV10's median error is 35% (0.27 eV), and against 10 measured Ehrlich–Schwoebel barriers it is 0.15 eV (120% of their mean size), with 0.68 eV the worst. PBEsol's are 39% and 136%, and RPBE's 30% and 98%. Always guessing the median measured value would err by 18% and 0.05 eV (44%), so both miss our marks. It was noticed afterwards that one measured descent probably counts from a trap at the step's brink. Counted so, r²SCAN+rVV10's median error falls to 0.10 eV (85%), which still misses. Real steps have kinks, at which descent can be easier."], "members": [{"member": "a B step (with a triangular microfacet) of Rh(111)", "note": "Its own record lists a doubt.", "PBEsol": 0.649, "r²SCAN+rVV10": 0.599, "RPBE": 0.548}, {"member": "a close-packed step of Rh(100)", "note": "Its own record lists a doubt.", "PBEsol": 0.806, "r²SCAN+rVV10": 0.764, "RPBE": 0.691}, {"member": "an A step (with a square microfacet) of Rh(111)", "note": "Its own record lists a doubt.", "PBEsol": 0.783, "r²SCAN+rVV10": 0.733, "RPBE": 0.677}], "agreement": {"margin": 0.02, "all methods": {"on_each_member's_sign": {"agree": 3, "disagree": 0}, "on_each_pair's_order": {"agree": 2, "disagree": 0, "too_close_to_tell": 1}}, "r²SCAN+rVV10 against PBEsol": {"on_each_member's_sign": {"agree": 3, "disagree": 0}, "on_each_pair's_order": {"agree": 3, "disagree": 0}, "mean_difference": -0.0473, "mean_absolute_difference_as_percent_of_the_mean_size": 6.3, "mean_absolute_difference_in_changes_between_members_as_percent_of_their_mean_size": 5.1}, "RPBE against PBEsol": {"on_each_member's_sign": {"agree": 3, "disagree": 0}, "on_each_pair's_order": {"agree": 2, "disagree": 0, "too_close_to_tell": 1}, "mean_difference": -0.107, "mean_absolute_difference_as_percent_of_the_mean_size": 14.4, "mean_absolute_difference_in_changes_between_members_as_percent_of_their_mean_size": 8.9}}}, {"quantity": "Ehrlich–Schwoebel barrier, by a hop, in eV", "methods_and_checks": ["Plane-wave PAW in the DFT code. Sites and paths were searched on a learned potential that was corrected to each member's first method, and were converged in every semilocal one, while any hybrid's values are single points. The steps lie only four to six rows apart, and wider terraces weren't tried. That, the slab's thinness and its k-mesh can each move a small value by a large part of itself. An Ehrlich–Schwoebel barrier is the descent's saddle less that of the terrace's hop. Against 5 measured barriers along steps, r²SCAN+rVV10's median error is 35% (0.27 eV), and against 10 measured Ehrlich–Schwoebel barriers it is 0.15 eV (120% of their mean size), with 0.68 eV the worst. PBEsol's are 39% and 136%, and RPBE's 30% and 98%. Always guessing the median measured value would err by 18% and 0.05 eV (44%), so both miss our marks. It was noticed afterwards that one measured descent probably counts from a trap at the step's brink. Counted so, r²SCAN+rVV10's median error falls to 0.10 eV (85%), which still misses. Real steps have kinks, at which descent can be easier."], "members": [{"member": "a B step (with a triangular microfacet) of Rh(111)", "note": "Its own record lists a doubt.", "PBEsol": 0.411, "r²SCAN+rVV10": 0.462, "RPBE": 0.323}, {"member": "a close-packed step of Rh(100)", "note": "Its own record lists a doubt.", "PBEsol": 0.468, "r²SCAN+rVV10": 0.501, "RPBE": 0.348}, {"member": "an A step (with a square microfacet) of Rh(111)", "note": "Its own record lists a doubt.", "PBEsol": 0.551, "r²SCAN+rVV10": 0.491, "RPBE": 0.425}], "agreement": {"margin": 0.02, "all methods": {"on_each_member's_sign": {"agree": 3, "disagree": 0}, "on_each_pair's_order": {"agree": 2, "disagree": 0, "too_close_to_tell": 1}}, "r²SCAN+rVV10 against PBEsol": {"on_each_member's_sign": {"agree": 3, "disagree": 0}, "on_each_pair's_order": {"agree": 2, "disagree": 0, "too_close_to_tell": 1}, "mean_difference": 0.008, "mean_absolute_difference_as_percent_of_the_mean_size": 10.1, "mean_absolute_difference_in_changes_between_members_as_percent_of_their_mean_size": 79.3}, "RPBE against PBEsol": {"on_each_member's_sign": {"agree": 3, "disagree": 0}, "on_each_pair's_order": {"agree": 3, "disagree": 0}, "mean_difference": -0.111, "mean_absolute_difference_as_percent_of_the_mean_size": 23.4, "mean_absolute_difference_in_changes_between_members_as_percent_of_their_mean_size": 27.1}}}, {"quantity": "Ehrlich–Schwoebel barrier, by exchange, in eV", "methods_and_checks": ["Plane-wave PAW in the DFT code. Sites and paths were searched on a learned potential that was corrected to each member's first method, and were converged in every semilocal one, while any hybrid's values are single points. The steps lie only four to six rows apart, and wider terraces weren't tried. That, the slab's thinness and its k-mesh can each move a small value by a large part of itself. An Ehrlich–Schwoebel barrier is the descent's saddle less that of the terrace's hop. Against 5 measured barriers along steps, r²SCAN+rVV10's median error is 35% (0.27 eV), and against 10 measured Ehrlich–Schwoebel barriers it is 0.15 eV (120% of their mean size), with 0.68 eV the worst. PBEsol's are 39% and 136%, and RPBE's 30% and 98%. Always guessing the median measured value would err by 18% and 0.05 eV (44%), so both miss our marks. It was noticed afterwards that one measured descent probably counts from a trap at the step's brink. Counted so, r²SCAN+rVV10's median error falls to 0.10 eV (85%), which still misses. Real steps have kinks, at which descent can be easier."], "members": [{"member": "a B step (with a triangular microfacet) of Rh(111)", "note": "Its own record lists a doubt.", "PBEsol": 0.116, "r²SCAN+rVV10": 0.127, "RPBE": 0.148}, {"member": "a close-packed step of Rh(100)", "note": "Its own record lists a doubt.", "PBEsol": 0.183, "r²SCAN+rVV10": 0.172, "RPBE": 0.167}, {"member": "an A step (with a square microfacet) of Rh(111)", "note": "Its own record lists a doubt.", "PBEsol": 0.244, "r²SCAN+rVV10": 0.213, "RPBE": 0.243}], "agreement": {"margin": 0.02, "all methods": {"on_each_member's_sign": {"agree": 3, "disagree": 0}, "on_each_pair's_order": {"agree": 2, "disagree": 0, "too_close_to_tell": 1}}, "r²SCAN+rVV10 against PBEsol": {"on_each_member's_sign": {"agree": 3, "disagree": 0}, "on_each_pair's_order": {"agree": 3, "disagree": 0}, "mean_difference": -0.0103, "mean_absolute_difference_as_percent_of_the_mean_size": 9.8, "mean_absolute_difference_in_changes_between_members_as_percent_of_their_mean_size": 32.8}, "RPBE against PBEsol": {"on_each_member's_sign": {"agree": 3, "disagree": 0}, "on_each_pair's_order": {"agree": 2, "disagree": 0, "too_close_to_tell": 1}, "mean_difference": 0.005, "mean_absolute_difference_as_percent_of_the_mean_size": 9.0, "mean_absolute_difference_in_changes_between_members_as_percent_of_their_mean_size": 37.5}}}, {"quantity": "energy at the step's foot, from the terrace, in eV", "methods_and_checks": ["Plane-wave PAW in the DFT code. Sites and paths were searched on a learned potential that was corrected to each member's first method, and were converged in every semilocal one, while any hybrid's values are single points. The steps lie only four to six rows apart, and wider terraces weren't tried. That, the slab's thinness and its k-mesh can each move a small value by a large part of itself. It is negative where the step's foot binds the adatom more strongly than the terrace does. It wasn't checked against measurements."], "members": [{"member": "a B step (with a triangular microfacet) of Rh(111)", "note": "Its own record lists a doubt.", "PBEsol": -1.088, "r²SCAN+rVV10": -0.982, "RPBE": -0.818}, {"member": "a close-packed step of Rh(100)", "note": "Its own record lists a doubt.", "PBEsol": -0.486, "r²SCAN+rVV10": -0.401, "RPBE": -0.336}, {"member": "an A step (with a square microfacet) of Rh(111)", "note": "Its own record lists a doubt.", "PBEsol": -1.303, "r²SCAN+rVV10": -1.213, "RPBE": -1.03}], "agreement": {"margin": 0.02, "all methods": {"on_each_member's_sign": {"agree": 3, "disagree": 0}, "on_each_pair's_order": {"agree": 3, "disagree": 0}}, "r²SCAN+rVV10 against PBEsol": {"on_each_member's_sign": {"agree": 3, "disagree": 0}, "on_each_pair's_order": {"agree": 3, "disagree": 0}, "mean_difference": 0.0937, "mean_absolute_difference_as_percent_of_the_mean_size": 9.8, "mean_absolute_difference_in_changes_between_members_as_percent_of_their_mean_size": 2.6}, "RPBE against PBEsol": {"on_each_member's_sign": {"agree": 3, "disagree": 0}, "on_each_pair's_order": {"agree": 3, "disagree": 0}, "mean_difference": 0.231, "mean_absolute_difference_as_percent_of_the_mean_size": 24.1, "mean_absolute_difference_in_changes_between_members_as_percent_of_their_mean_size": 15.1}}}, {"quantity": "adsorption energy at the step's foot, in eV", "methods_and_checks": ["Plane-wave PAW in the DFT code. Sites and paths were searched on a learned potential that was corrected to each member's first method, and were converged in every semilocal one, while any hybrid's values are single points. The steps lie only four to six rows apart, and wider terraces weren't tried. That, the slab's thinness and its k-mesh can each move a small value by a large part of itself. An adsorption energy is from the clean slab and the free atom, and is negative where the atom binds. Against 26 measured adsorption energies of metal atoms, nearly all on metals, r²SCAN+rVV10's median error is 26% (0.53 eV; always guessing the measured median gives 15%), and it binds too strongly in 21. That misses our mark of 10%."], "members": [{"member": "a B step (with a triangular microfacet) of Rh(111)", "note": "Its own record lists a doubt.", "PBEsol": -6.023, "r²SCAN+rVV10": -5.197, "RPBE": -4.452}, {"member": "a close-packed step of Rh(100)", "note": "Its own record lists a doubt.", "PBEsol": -6.296, "r²SCAN+rVV10": -5.45, "RPBE": -4.719}, {"member": "an A step (with a square microfacet) of Rh(111)", "note": "Its own record lists a doubt.", "PBEsol": -6.285, "r²SCAN+rVV10": -5.431, "RPBE": -4.701}], "agreement": {"margin": 0.02, "all methods": {"on_each_member's_sign": {"agree": 3, "disagree": 0}, "on_each_pair's_order": {"agree": 2, "disagree": 0, "too_close_to_tell": 1}}, "r²SCAN+rVV10 against PBEsol": {"on_each_member's_sign": {"agree": 3, "disagree": 0}, "on_each_pair's_order": {"agree": 2, "disagree": 0, "too_close_to_tell": 1}, "mean_difference": 0.842, "mean_absolute_difference_as_percent_of_the_mean_size": 13.6, "mean_absolute_difference_in_changes_between_members_as_percent_of_their_mean_size": 10.3}, "RPBE against PBEsol": {"on_each_member's_sign": {"agree": 3, "disagree": 0}, "on_each_pair's_order": {"agree": 2, "disagree": 0, "too_close_to_tell": 1}, "mean_difference": 1.58, "mean_absolute_difference_as_percent_of_the_mean_size": 25.4, "mean_absolute_difference_in_changes_between_members_as_percent_of_their_mean_size": 4.8}}}]}